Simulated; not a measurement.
{"formula": "Pd2CuAl", "space_group": "P4/mmm", "property": "optical response and colour of a metal", "method": {"name": "r²SCAN", "program": "dft", "known_error": "In our tests on 21 metals, its reflectance near 633 nm missed the measured one by 4 percentage points in the median, but by 19 to 28 in copper, TiN and AuAl₂, and in an earlier test by 38 in VN."}, "notes": ["The spectrum is that of independent particles, without local fields or spin–orbit coupling. The free electrons' damping isn't calculated, but taken as 0.1 eV. The transitions between bands are smeared by 0.1 eV, and their lifetimes, which would smooth peaks and dips, are left out.", "A reflectance is a flat surface's at normal incidence, and the colour is that of its mirror reflection in daylight. They and ε are means over polarisations. The film is free-standing and has that mean ε, and the sunlight is AM1.5G. The sphere is far smaller than the wavelength, and a value for a range is a mean over photon energy.", "r²SCAN puts the filled d bands of Cu too high, so any transitions from them begin too low, in a true metal by some tenths of an eV.", "The lowest plasmon is taken as the first energy at which ε₁ rises through zero with an ε₂ under 2, or under 5 if that zero is sharp. The strongest peak of energy loss can lie far higher. Over 8 eV ε₁ often grazes zero, so the plasmon can be many eV wide, and another zero could have counted. Its energy hasn't been tested against measurement."], "caution": "The crystal's structure or ground state is in some doubt; see the notes after the results.", "values": {"unscreened_plasma_energy_of_free_electrons_eV": 4.94, "least_unscreened_plasma_energy_over_polarisations_eV": 4.3, "polarisation_of_plasmon_and_onset": "along c", "lowest_plasmon_eV": 15.98, "interband_onset_eV": null, "reflectance_percent": {"450 nm": 57, "550 nm": 61, "633 nm": 63, "650 nm": 63}, "permittivity_at_633_nm": {"ε1": -8.2, "ε2": 18}, "interband_ε2": {"0.5 eV": 36, "0.75 eV": 49, "1 eV": 49, "1.25 eV": 43, "1.5 eV": 29, "2 eV": 18, "3 eV": 9.4, "5 eV": 5.2}, "plasmonic_quality_−ε1/ε2_at_633_nm": 0.45, "colour_CIELAB": {"L*": 83, "a*": 0, "b*": 4, "C*": 4}, "sunlight_absorbed_by_an_opaque_piece_percent": 35, "daylight_through_a_10_nm_film_percent": 26, "width_of_hyperbolic_range_eV": 0.0, "absorption_of_a_small_sphere_in_water_um2_per_um3": {"400 to 700 nm": 19, "700 to 1350 nm": 3.9}, "mean_interband_ε2_from_800_to_2500_nm": 43}, "structure": {"cell": {"a": 3.977, "c": 3.433}, "sites": [["Pd", "2e", 0, 0.5, 0.5], ["Cu", "1a", 0, 0, 0], ["Al", "1c", 0.5, 0.5, 0]], "relaxed_in": "r²SCAN", "starting_structure": "a calculated one from the Open Quantum Materials Database"}, "ground_state": {"method": "r²SCAN", "program": "dft", "energy_above_hull_meV_per_atom": 18, "magnetic_order": "none"}, "notes_on_the_results": {"notes": ["The free electrons' plasma energy is 4.94 eV (4.3 across c and 6.0 along c). The plasmon is given for light polarised along c, where the crystal conducts best. That polarisation's ε₁ first rises through zero at 4.55 eV, but with an ε₂ of 4.9 that is too damped to count as a plasmon. With such a loss a zero counts only if its width is under a fifth of its energy, and this one's width is more than that energy. The lowest zero that is sharp, or has little loss, is the plasmon at 15.98 eV.", "Up to 8 eV, the mean ε₂ of the transitions between bands has a local peak of 51 at 0.9 eV. For light polarised along c, the ε₂ of the transitions between bands is already over 1 at 0.3 eV, the lowest energy that is looked at, so no onset is given. A clear window, in which it stays under 1 just above the plasmon, is looked for only where the plasmon lies under 5 eV.", "At 633 nm, by axis, ε is −4.0 + 19i across c and −16 + 16i along c. Depending on the polarisation, it reflects 57% across c and 74% along c, a contrast of 17 points.", "The absorption of a small sphere of it in water has no strong, clear peak between 0.5 and 5 eV, but rises to 73 μm² per μm³ by 5 eV. The sphere's plasmon needs ε₁ near −3.5 and a small ε₂.", "From 6.32 eV to 8 eV, the highest that is looked at, ε₁ is negative for one polarisation and positive for another, and that is the widest of several such stretches. But to count as hyperbolic it has to be larger in size than ε₂ in both, and no such range is 0.05 eV wide. Within that stretch it comes nearest at 7.31 eV, where ε is 0.56 + 4.5i across c and −0.56 + 4.4i along c.", "The remaining notes are on the crystal's structure and ground state.", "The crystal lies 18 meV per atom above another structure of this formula, one from OQMD in space group I4/mmm."]}, "run_times": {"this_property": ["r²SCAN single point with independent-particle optics (4 atoms, 1,024 k-points, 59 bands, k·p interpolation between the k-points): 69 s on 4 vCPUs (Intel Xeon)."]}}